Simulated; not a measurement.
{"formula": "La2Ni4RhGe3", "space_group": "P-4m2", "property": "Bader charges", "method": {"name": "r²SCAN, with Bader's analysis of the density", "program": "our DFT code", "known_error": "In our tests on over 100 crystals, our DFT code's and VASP's mean charges of an element differed by 0.01 e in the median, and by about 0.3 e at most, in perchlorates, where our DFT code's match a calculation with all the electrons."}, "notes": ["Sites are numbered by element in the order of the structure's list, and are given only where an element's atoms differ by 0.05 e or more.", "A Bader charge is not an oxidation state: in a salt it's usually smaller, and in an alloy it also counts how the atoms share the space.", "Our own script averages the atoms' charges, and gives any maximum of the density on a bond between two like atoms of a non-metal or metalloid to those atoms.", "Electrons between the atoms, as in an electride, count as an atom's unless the density has a maximum there."], "structure": {"cell": {"a": 4.123, "c": 9.972}, "sites": [["La", "2g", 0, 0.5, 0.2534], ["Ni", "1a", 0, 0, 0], ["Ni", "1b", 0.5, 0.5, 0], ["Ni", "2g", 0, 0.5, 0.6364], ["Rh", "1c", 0.5, 0.5, 0.5], ["Ge", "1d", 0, 0, 0.5], ["Ge", "2g", 0, 0.5, 0.8786]], "relaxed_in": "r²SCAN", "starting_structure": "a calculated one from the Alexandria database"}, "values": {"mean_charges_e": {"La": 1.54, "Ni": -0.34, "Rh": -0.61, "Ge": -0.37}, "charges_of_unlike_sites_e": {"Ni1": -0.31, "Ni2": -0.3, "Ni3": -0.38, "Ge1": -0.27, "Ge2": -0.42}, "mean_basin_volumes_Å3": {"La": 20.3, "Ni": 14.3, "Rh": 18.6, "Ge": 17.8}}, "ground_state": {"method": "r²SCAN", "program": "our DFT code", "energy_above_hull_meV_per_atom": 77, "magnetic_order": "none"}, "run_times": {"this_property": ["Our DFT code, r²SCAN single point with Bader charges (10 atoms, 576 k-points): 94 s on 4 vCPUs (Intel Xeon)."]}}